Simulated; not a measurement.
{"material": "amorphous Ti₆₃Si₂₄La₁₃ oxide", "nominal_atomic_percent": {"La": 4.43, "O": 65.93, "Si": 8.18, "Ti": 21.47}, "how_its_cells_were_made": "The learned potential PET-MAD-S 1.6 cooled 6 melts of about 98 atoms (starting temperature 3300 to 3900 K) at 73 to 87 K/ps, with its pressure corrected to DFT's, to 45% of their starting temperature, and then to 300 K in a few ps. VASP, in r²SCAN+rVV10 without spin, then relaxed each glass's atoms and volume at 0 K. Springs kept the hot anions from pairing. So fast a quench leaves more disorder than a real glass has, and the composition may really crystallise or unmix.", "cells": 6, "density": {"method": "The volume that VASP's r²SCAN+rVV10 gave after the learned potential's quench.", "known_error": "It was 4% from the measured density (root mean square) in 45 oxide glasses and dense films.", "g_per_cm3": 3.91}, "thermal_conductivity": {"method": "Calculated by the harmonic theory of Allen and Feldman, in r²SCAN+rVV10 without spin, by our plane-wave PAW DFT code. That relaxed each cell's atoms again at its volume, to 0.003 eV/Å, and found its force constants by perturbation theory, at 500 eV and Γ. They were interpolated to 4×4×4 wavevectors, with the long-ranged forces of the Born charges. A mode's diffusivity sums its couplings to the others by the heat flux, and we gave that sum's delta function a Gaussian's standard deviation of 1.2 to 1.3 meV, which is four spacings of the lower half of the modes. The modes have Bose–Einstein statistics, and the structure is frozen at every temperature. Anharmonicity, the long free paths of sound waves, any electrons' heat and a film's interfaces are left out.", "known_error": "It usually reads low, and it failed its check on films. For about 55 bulk oxide glasses at room temperature, it gave a median 0.8 of the measured value, and 0.65 to 1.1 for eight in ten. About a quarter of those were measured as diffusivities, which we multiplied by our own heat capacities. For 19 oxide and nitride films the median was 0.8 too, but that range was 0.5 to 1.6, and it predicted the changes between one laboratory's films no better than assuming none. In–Zn and In–Ga–Zn oxides read 0.45 to 0.75, and no oxide of Hf or Zr could be checked. Other temperatures are nearly unchecked, and the cold values can be much lower still, as Si₃N₄'s was at 100 K.", "numerical_tests": "In tests on three to fourteen oxide cells each, other k-points, a higher cutoff or HSE06 moved the value at 300 K by under 2%. Twice the atoms moved Al₂O₃'s by 2%, and SiO₂'s by −1 ± 8%. VASP's force constants, with our own sum, agreed within 3% in two cells.", "cautions": ["Some of these results are doubtful; see the notes after them."], "at_300_k_w_per_m_k": 0.916, "its_standard_error_over_the_cells": 0.02, "by_cell_at_300_k_w_per_m_k": {"1": 0.878, "2": 0.894, "3": 0.987, "4": 0.93, "5": 0.919, "6": 0.889}, "thermal_diffusivity_at_300_k_mm2_per_s": 0.392, "by_temperature_w_per_m_k": {"100 K": 0.427, "150 K": 0.612, "200 K": 0.747, "250 K": 0.845, "300 K": 0.916, "400 K": 1.01, "500 K": 1.06, "600 K": 1.1}, "notes_on_the_results": {"cautions": ["In cell 6, some interpolated modes away from Γ are imaginary, and are left out."]}}, "minimum_thermal_conductivity": {"method": "Cahill and Pohl's formula, for comparison, with the speeds of sound from Voigt's averages of VASP's r²SCAN+rVV10 elastic constants. For those a learned potential proposed how the ions follow a strain.", "known_error": "For about 75 oxides and nitrides, the value at 300 K was a median 1.0 times the measured one, and 0.7 to 1.6 for eight in ten. Such cells' Young's moduli average about a fifth under the measured ones, so the speeds are probably a tenth low.", "longitudinal_and_transverse_speeds_km_per_s": [5.55, 3.02], "at_300_k_w_per_m_k": 1.0, "at_high_temperature_w_per_m_k": 1.2}, "thermodynamics": {"method": "Our harmonic sums over the same r²SCAN+rVV10 modes of our DFT code, at constant volume.", "known_error": "They weren't checked against measurements. They leave out anharmonicity, expansion, the glass transition and the configurational entropy.", "heat_capacity_j_per_g_k": {"100 K": 0.227, "150 K": 0.355, "200 K": 0.458, "250 K": 0.537, "300 K": 0.598, "400 K": 0.682, "500 K": 0.732, "600 K": 0.764}, "vibrational_entropy_at_300_k_j_per_k_and_mole_of_atoms": 17.4, "zero_point_energy_mev_per_atom": 79.7}, "vibrations": {"method": "Our sums over the same harmonic r²SCAN+rVV10 modes and Allen–Feldman diffusivities of our DFT code, with the cells pooled. A participation ratio is 1 where all atoms share a mode's energy equally.", "known_error": "They weren't checked against measurements. In four cells of various glasses, VASP's wavenumbers agreed within about 5 cm⁻¹ (root mean square). So small a cell describes the lowest band poorly, and overstates a localised mode's participation ratio.", "columns": ["per cent of the modes", "their mean diffusivity in mm²/s", "per cent of the conductivity at 300 K", "their mean participation ratio at Γ", "per cent of the infrared intensity at Γ, by the Born charges of every cell"], "by_wavenumber_per_cm": {"0 to 100": [6.9, 0.649, 16.0, 0.2, 0.9], "100 to 200": [15.2, 0.473, 25.0, 0.42, 3.8], "200 to 300": [16.5, 0.396, 21.2, 0.46, 9.0], "300 to 400": [14.9, 0.354, 15.3, 0.44, 15.9], "400 to 500": [12.2, 0.3, 9.2, 0.4, 14.0], "500 to 600": [9.9, 0.281, 5.9, 0.35, 14.9], "600 to 700": [7.3, 0.287, 3.6, 0.28, 12.6], "700 to 800": [4.8, 0.265, 1.8, 0.22, 8.2], "800 to 900": [4.9, 0.213, 1.1, 0.16, 8.0], "900 to 1000": [4.6, 0.174, 0.7, 0.12, 6.5], "1000 to 1100": [2.2, 0.196, 0.3, 0.08, 5.0], "1100 to 1200": [0.5, 0.069, 0.0, 0.03, 1.1]}}, "dielectric_response": {"method": "Perturbation theory in r²SCAN+rVV10 by our DFT code, on a shifted 2×2×2 mesh, with the ions' part from the harmonic modes at Γ. One soft mode can dominate that part in a cell, so these are medians over every cell.", "known_error": "These weren't themselves checked against measurements. In 356 oxide cells both constants were a median 2% above those of a method in VASP, whose static constant erred by about 25% against measured oxides. That one was 1.6 to 1.8 times too high for five of nine films with much La or Zr, and only 0.4 to 0.6 of the four highest measured constants, those of Nb₂O₅, SrTa₂O₆, LaLuO₃ and a bismuth borate.", "electronic_dielectric_constant": 4.3, "static_dielectric_constant": 19.5, "mean_born_charges_e": {"La": 4.43, "O": -2.32, "Si": 3.78, "Ti": 4.77}}, "run_times": ["r²SCAN+rVV10 relaxation, perturbation theory with a field and Allen–Feldman sums in our DFT code, 6 runs (97 to 102 atoms): 459 to 582 s each on 16 vCPUs (AMD EPYC)."]}